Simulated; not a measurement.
{"formula": "MoTe2", "space_group": "P-6m2", "property": "surface energy and band edges", "of": {"face": "(0 0 0 1)", "termination": "Te, with Mo at 1.79 Å, Te at 3.59 Å, Te at 7.09 Å, Mo at 8.89 Å, Te at 10.68 Å and Te at 14.18 Å beneath it as cut"}, "method": {"name": "r²SCAN+rVV10 on a slab, with HSE06 for the band edges that are marked so", "program": "dft", "known_error": "In our tests on ten faces, ionisation energies were on average 0.4 eV off in HSE06 and 0.8 in r²SCAN, and up to 1.1 and 1.7 too low (MgO), and seven faces' affinities 0.3 and 0.4 eV off on average, and up to 0.9 and 1.2; the surface energy is untested."}, "notes": ["Layers, chains or molecules can stay where the learned potential left them, with forces under the limit, so the outer atoms' moves are unsure.", "The cut breaks no bond between nearest neighbours.", "The slab is bare and stoichiometric. A learned potential (PET-OMat) chose its cut and starting positions, from which r²SCAN+rVV10 relaxed it, with its middle held. A reconstruction may have been missed.", "The values leave out spin–orbit coupling.", "The remaining notes are on the crystal's structure and ground state.", "Without spin–orbit coupling, a narrow gap in r²SCAN+rVV10 of a compound of Sb, Te, Hg or Tl can be too wide as well as too narrow."], "structure": {"cell": {"a": 3.54, "c": 22.015}, "sites": [["Mo", "1a", 0, 0, 0], ["Mo", "2h", "1/3", "2/3", 0.3222], ["Te", "2g", 0, 0, 0.2406], ["Te", "2g", 0, 0, 0.4037], ["Te", "2h", "1/3", "2/3", 0.0815]], "relaxed_in": "r²SCAN+rVV10", "starting_structure": "a calculated one from the Alexandria database", "slab": {"atoms": 18, "thickness_A": 44.0, "surface_cell": {"a": 3.54, "b": 3.54, "gamma": 120.0}}}, "values": {"surface_energy_J_per_m2": 0.12, "cleavage_energy_meV_per_A2": 15.1, "ionisation_energy_eV": 4.97, "electron_affinity_eV": 4.03, "ionisation_energy_hse06_eV": 5.12, "electron_affinity_hse06_eV": 3.84, "gap_at_face_eV": 0.94, "tensile_surface_stress_averaged_over_directions_N_per_m": 0.0, "outer_atoms_move_out_from_slab_middle_A": {"Te": 0.01}}, "measured": ["Measured on Te2Mo (P63/mmc): electron affinity 4.14 eV (film, 5.6 nm, UPS valence edge combined with the Tauc gap).", "Measured on MoTe2 (P63/mmc): ionisation energy 4.9 eV ((0001) face, photoemission)."], "ground_state": {"method": "r²SCAN+rVV10", "program": "dft", "energy_above_hull_meV_per_atom": 11, "magnetic_order": "none"}, "notes_on_the_results": {"notes": ["The remaining notes are on the crystal's structure and ground state.", "The crystal lies 11 meV per atom above another structure of this formula, a measured one (COD 9009147) in space group P6_3/mmc."]}, "run_times": {"this_property": ["The learned potential PET-OMat, first guess at the structure, which DFT may not use (9 atoms): 10 s on 4 vCPUs (Intel Xeon).", "The learned potential PET-OMat, screening and relaxations of candidate slabs (at most 128 atoms, 15 faces): 3.4 min on 16 vCPUs (Intel Xeon).", "r²SCAN+rVV10 relaxation in a fixed cell (9 atoms, 49 k-points, cell with vacuum, 3 steps): 14 s on 4 vCPUs (AMD EPYC).", "r²SCAN+rVV10 relaxation in a fixed cell (18 atoms, 49 k-points, cell with vacuum, 4 steps): 14 s on 16 vCPUs (AMD EPYC).", "r²SCAN+rVV10 single point, 4 runs: from 18 s (9 atoms, 128 k-points) to 32 s (18 atoms, 64 k-points, cell with vacuum) on 4 vCPUs, summing to 97 s.", "r²SCAN+rVV10 single point with band energies (18 atoms, 64 k-points, bands at 19 k-points, cell with vacuum): 25 s on 16 vCPUs (AMD EPYC).", "r²SCAN+rVV10 single point with band energies (9 atoms, 128 k-points, bands at 1 k-point): 15 s on 4 vCPUs (AMD EPYC).", "HSE06 single point with band energies (9 atoms, 128 k-points, bands at 3 k-points): 42 s on 16 vCPUs (AMD EPYC).", "HSE06 single point, 2 runs (9 atoms): 30 s (25 k-points, cell with vacuum) and 54 s (128 k-points) on 16 vCPUs (AMD EPYC).", "Together these used 1.8 vCPU-hours."]}}